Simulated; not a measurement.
{"formula": "Cu2SiTe2Se", "space_group": "Cmc2_1", "property": "spontaneous polarisation and its reversal", "method": {"name": "r²SCAN, by the Berry phase along a path from a relaxed non-polar structure, at 0 K", "program": "The DFT code, with our own scripts for that structure, the path, the branch and the barrier", "known_error": "No measurement tests this route's polarisation, but those of 22 ferroelectric phases were typically 28% from the measured ones in our tests."}, "notes": ["The polarisation by this route is the change from the reference, a non-polar structure halfway to the reversed crystal, on the one branch that the Berry phase follows over 7 points of a path from there to the crystal, which are interpolated and not relaxed. It is the charge that this route carries, and one that moves other atoms, or turns whole molecules, can give another size or the opposite sign.", "The reference was relaxed with its symmetry held, and is given with its own axes, origin and order of sites.", "The shifts of the crystal's sites run from the reference to the crystal, and are measured from the mean of the Se atoms.", "The reference is the top of the path. Another route could be easier.", "The ideal field comes from the path's steepest slope of the energy against the polarisation, with the whole crystal turning over at once. Real crystals switch at far lower fields, by moving the walls between domains, if they don't break down first.", "The search went on to far references, which take a large shear, or a shift of over 1.2 Å for some atom or 0.56 Å as a root mean square.", "Of three far references that were found, DFT was given only the one that a learned potential, PET-OMat, chose after relaxing each itself. No value here is the potential's.", "The values leave out spin–orbit coupling.", "The remaining notes are on the crystal's structure and ground state.", "r²SCAN puts Cu's and Ag's filled d levels too high, so such a compound's gap is typically 0.6 to 1.1 eV too narrow, and can close."], "caution": "Some of these results are doubtful; see the notes after them.", "structure": {"cell": {"a": 12.328, "b": 7.022, "c": 6.695}, "sites": [["Cu", "8b", 0.1559, 0.1746, 0], ["Si", "4a", 0, 0.3454, 0.4967], ["Te", "8b", 0.1651, 0.1727, 0.3803], ["Se", "4a", 0, 0.34, 0.8654]], "relaxed_in": "r²SCAN", "starting_structure": "a calculated one from the Alexandria database"}, "values": {"spontaneous_polarisation_μC_per_cm2": null, "switching_barrier_upper_bound_meV_per_atom": 197, "polar_well_depth_upper_bound_meV_per_atom": 197, "ideal_switching_field_upper_bound_MV_per_cm": 35.1, "polarisation_by_this_route_μC_per_cm2": 49.2, "its_components_along_the_axes_μC_per_cm2": {"c": 49.2}, "quanta_between_branches_μC_per_cm2": {"c": 37.0}, "shifts_along_the_polarisation_Å": {"Cu": 0.9, "Si": 0.88, "Te": 0.1, "Se": 0.0}, "reference_band_gap_eV": 0.98, "reference_energy_above_the_crystal_meV_per_atom": 197, "reference_structure": {"space_group": "Cmcm", "cell": {"a": 12.614, "b": 7.168, "c": 7.417}, "sites": [["Cu", "8g", 0.1579, 0.1725, 0.25], ["Si", "4c", 0, 0.6494, 0.25], ["Te", "8g", 0.1648, 0.8256, 0.25], ["Se", "4c", 0, 0.34, 0.25]]}}, "ground_state": {"method": "r²SCAN", "program": "dft", "energy_above_hull_meV_per_atom": 65, "magnetic_order": "none"}, "notes_on_the_results": {"notes": ["The polarisation is given as this route's and not as the crystal's, since the route breaks covalent bonds of Se and Si, and so doesn't show that a field could reverse the crystal.", "The path has a gap at every point that was calculated.", "A far one, in space group I4/mmm, lies 197 meV per atom above the crystal. It gives no polarisation, since it has no gap, or one under 0.15 eV, in r²SCAN (whose gaps are usually too narrow)."]}, "run_times": {"this_property": ["r²SCAN relaxation, 6 runs (12 atoms): from 11 s (72 k-points, 2 steps) to 22 s (200 k-points, 7 steps) on 16 vCPUs (AMD EPYC), summing to 1.8 min.", "r²SCAN single point with band energies (12 atoms, 72 k-points, bands at 84 k-points): 13 s on 16 vCPUs (AMD EPYC).", "r²SCAN single point with band energies (12 atoms, 72 k-points, bands at 8 k-points): 9 s on 4 vCPUs (AMD EPYC).", "r²SCAN single point with Berry-phase polarisation, 7 runs (12 atoms, 5×5×5 k-mesh): 53 to 68 s each on 4 vCPUs (AMD EPYC), summing to 7.3 min.", "The learned potential PET-OMat, screening of polarisation-switching paths (12 atoms, 3 paths): 19 s on 4 vCPUs (AMD EPYC).", "r²SCAN single point (12 atoms, 378 k-points): 15 s on 16 vCPUs (AMD EPYC).", "Together these used 67 vCPU-minutes."]}}